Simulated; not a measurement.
{"formula": "NaCd4P3", "space_group": "R-3m", "property": "infrared spectrum", "method": {"name": "r²SCAN, from the harmonic vibrations at Γ and the Born charges", "program": "dft", "known_error": "In our tests of r²SCAN on 200 measured infrared and Raman lines of 41 crystals, half of the frequencies were within 1.6% and nine in ten within 7%, soft ones worst, but no intensity was compared with a measurement."}, "notes": ["By symmetry, the optical modes are 3A1g + 3Eg, seen in Raman spectra alone; and 4A2u + 4Eu, seen in infrared spectra alone.", "Only a few kinds of bond are examined in naming a mode's motion, so it may also stretch others.", "The lines are at their harmonic, transverse frequencies. Stability away from Γ wasn't calculated. Intensities are areas, averaged over directions and for a mole of the formula as it's written. A relative one has the largest as 100, and is null where symmetry forbids the line. Brackets give the direction of the field that is absorbed. Only the main shares of the kinetic energy are given."], "caution": "The crystal's structure or ground state is in some doubt; see the notes after the results.", "values": {"infrared_active_lines": 8, "strongest_line_cm-1": 154, "its_intensity_km_per_mol": 1952, "total_intensity_km_per_mol": 4300, "highest_polar_longitudinal_frequency_cm-1": 303, "lines": [{"frequency_cm-1": 37, "symmetry": "A2u (∥ c)", "relative_intensity": 8, "raman_active": false, "kinetic_energy": "Cd 82%, P 16%"}, {"frequency_cm-1": 42, "symmetry": "Eu (⊥ c)", "relative_intensity": 2, "raman_active": false, "kinetic_energy": "Cd 84%"}, {"frequency_cm-1": 50, "symmetry": "Eg", "relative_intensity": null, "raman_active": true, "kinetic_energy": "Cd 81%, P 19%"}, {"frequency_cm-1": 55, "symmetry": "A1g", "relative_intensity": null, "raman_active": true, "kinetic_energy": "Cd 99%"}, {"frequency_cm-1": 86, "symmetry": "Eg", "relative_intensity": null, "raman_active": true, "kinetic_energy": "Cd 99%"}, {"frequency_cm-1": 107, "symmetry": "A1g", "relative_intensity": null, "raman_active": true, "kinetic_energy": "Cd 84%, P 16%"}, {"frequency_cm-1": 122, "symmetry": "Eu (⊥ c)", "relative_intensity": 11, "raman_active": false, "kinetic_energy": "Na 90%"}, {"frequency_cm-1": 151, "symmetry": "A2u (∥ c)", "relative_intensity": 20, "raman_active": false, "kinetic_energy": "Na 70%, P 21%"}, {"frequency_cm-1": 154, "symmetry": "Eu (⊥ c)", "relative_intensity": 100, "raman_active": false, "kinetic_energy": "P 91%", "motion": "stretches Cd–P"}, {"frequency_cm-1": 195, "symmetry": "A2u (∥ c)", "relative_intensity": 9, "raman_active": false, "kinetic_energy": "P 54%, Cd 25%, Na 22%", "motion": "stretches Cd–P"}, {"frequency_cm-1": 235, "symmetry": "A2u (∥ c)", "relative_intensity": 12, "raman_active": false, "kinetic_energy": "P 92%", "motion": "stretches Cd–P"}, {"frequency_cm-1": 262, "symmetry": "A1g", "relative_intensity": null, "raman_active": true, "kinetic_energy": "P 83%, Cd 17%", "motion": "stretches Cd–P"}, {"frequency_cm-1": 271, "symmetry": "Eu (⊥ c)", "relative_intensity": 57, "raman_active": false, "kinetic_energy": "P 80%, Cd 20%", "motion": "stretches Cd–P"}, {"frequency_cm-1": 271, "symmetry": "Eg", "relative_intensity": null, "raman_active": true, "kinetic_energy": "P 80%, Cd 20%", "motion": "stretches Cd–P"}]}, "structure": {"cell": {"a": 4.346, "c": 33.447}, "sites": [["Na", "3a", 0, 0, 0], ["Cd", "6c", 0, 0, 0.2005], ["Cd", "6c", 0, 0, 0.4018], ["P", "3b", 0, 0, 0.5], ["P", "6c", 0, 0, 0.278]], "relaxed_in": "r²SCAN", "starting_structure": "a calculated one from the Open Quantum Materials Database"}, "ground_state": {"method": "r²SCAN", "program": "dft", "energy_above_hull_meV_per_atom": 0, "magnetic_order": "none"}, "notes_on_the_results": {"notes": ["The Born charges, as means over directions and each element's atoms, are 1.55 for Na, 2.15 for Cd and −3.38 for P. A line's dipole needn't follow from the mean Born charges, since their principal values run from 1.22 to 2.21 for Na, from 1.30 to 2.73 for Cd and from −5.02 to −2.49 for P.", "The remaining notes are on the crystal's structure and ground state.", "In r²SCAN, a gap as narrow as this crystal's is often half the real one, or less."]}, "run_times": {"this_property": ["r²SCAN DFPT Γ-point phonons, permittivity and Born charges with their ground state (8 atoms, 338 k-points, further k-points of its own for the field's response): 1.9 min on 16 vCPUs (AMD EPYC).", "r²SCAN DFPT Γ-point phonons with their ground state (8 atoms, 968 k-points): 79 s on 16 vCPUs (AMD EPYC).", "Together these used 52 vCPU-minutes."]}}